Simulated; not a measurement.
{"formula": "Ti2CoGa", "space_group": "P4/mmm", "property": "relaxed structure and formation energy", "method": {"name": "r²SCAN", "program": "dft", "known_error": "On magnetic metals in our tests, it missed measured formation enthalpies by 0.08 eV per atom and volumes by 2% on average. Its competing phases and elements may have used any of our builds. Put on one zero, their energies agreed within 0.13 meV per atom in nine of ten, but about one magnetic run in fifty ended in another state."}, "notes": ["A learned potential took the relaxation's first steps, and DFT finished it. No distortion of lower symmetry was looked for, except any that an order of spins or orbitals brings, so the crystal may be unstable against one.", "The hull is built from a list of measured and predicted phases of these elements, in the same method. Most of those were relaxed by a learned potential and then loosely by DFT, which in a few left the potential's cell as it was.", "In our tests the cohesive energies of 22 transition metals missed by 0.4 eV per atom on average, and a compound carries its elements' errors in proportion.", "The states at the Fermi level are averaged over about 0.1 eV.", "The formation energy is relative to ω-Ti (lower in r²SCAN than its usual form), ferromagnetic fcc Co (lower in r²SCAN than its usual form) and α-Ga.", "r²SCAN puts the magnetic metals Cr, Fe and Co too low in energy beside many of their compounds, so one that has been made can seem unstable, most of all where that element is among its competing phases. In our tests, the formation energies of CoSb, Co₂P, Zr₂Co, HfCo₂, FeGe, FeSi and Cr₃Si lay about 0.1 to 0.2 eV per atom above measured ones, but those of Pt's alloys with Cr or Fe (CrPt₃, FePt, FePt₃ and Fe₃Pt) lay about as far below.", "r²SCAN can give a metal moments that are too large, or that the real one lacks, and can choose the wrong order."], "caution": "Some of these results are doubtful; see the notes after them.", "structure": {"cell": {"a": 3.07, "c": 6.175}, "sites": [["Ti", "2g", 0, 0, 0.2337], ["Co", "1c", 0.5, 0.5, 0], ["Ga", "1d", 0.5, 0.5, 0.5]], "relaxed_in": "r²SCAN", "before_relaxation": {"source": "a calculated one from the Alexandria database", "space_group": "P4/mmm", "cell": {"a": 2.805, "c": 7.329}, "sites": [["Ti", "2g", 0, 0, 0.2247], ["Co", "1c", 0.5, 0.5, 0], ["Ga", "1d", 0.5, 0.5, 0.5]]}}, "values": {"formation_energy_eV_per_atom": -0.437, "energy_above_hull_meV_per_atom": 49, "cohesive_energy_eV_per_atom": 4.67, "band_gap_eV": 0.0, "states_at_fermi_level_per_eV_per_atom": 0.34, "unenhanced_sommerfeld_coefficient_mJ_per_K2_per_mol_of_atoms": 0.8, "density_g_per_cm3": 6.4, "volume_Å3_per_atom": 14.55, "magnetic_order": "ferromagnetic", "kind_of_order_is_decided_in_this_method": false, "net_moment_μB_per_formula_unit": 2.08, "dimensions_of_bonding": 3, "is_polar": false, "nearest_neighbours_Å": {"Ti–Co": 2.61, "Ti–Ga": 2.72}, "neighbours": {"Ti": "4 Co at 2.61 Å, 4 Ga at 2.72 Å and 6 Ti (1 at 2.89, 4 at 3.07 and 1 at 3.29 Å)", "Co": "8 Ti at 2.61 Å, 4 Co at 3.07 Å and 2 Ga at 3.09 Å", "Ga": "8 Ti at 2.72 Å, 4 Ga at 3.07 Å and 2 Co at 3.09 Å"}, "lowest_mixture_of_other_formulas": [{"formula": "Ti5Ga3", "space_group": "I4/mcm", "share_of_atoms": 0.5, "formation_energy_eV_per_atom": -0.507, "structure_is_from": "the Materials Project"}, {"formula": "Ti3Co4Ga", "space_group": "R-3m", "share_of_atoms": 0.5, "formation_energy_eV_per_atom": -0.463, "structure_is_from": "Alexandria"}], "energy_above_that_mixture_meV_per_atom": 49}, "notes_on_the_results": {"notes": ["The crystal's relaxation moved far from the starting structure.", "Another structure of this formula, one from the Materials Project in space group F-43m, lies 157 meV per atom above the crystal.", "The magnetic order is undecided, since the lowest states are too close to rank with confidence."]}, "run_times": {"relaxation_and_ground_state": ["The learned potential PET-OMat, first guess at the structure, which DFT may not use (4 atoms): 10 s on 4 vCPUs (AMD EPYC).", "r²SCAN single point, 16 runs: from 7 s (4 atoms, 512 k-points, light settings) to 37 s (8 atoms, 400 k-points, spin-polarised, light settings) on 4 vCPUs (Intel Xeon), summing to 4.6 min.", "r²SCAN single point, 3 runs (spin-polarised): from 17 s (16 atoms, 216 k-points, light settings) to 80 s (16 atoms, 1,152 k-points) on 16 vCPUs, summing to 2.1 min.", "r²SCAN relaxation, 2 runs (4 atoms, spin-polarised): 22 s (648 k-points, 4 steps) and 47 s (845 k-points, 10 steps) on 4 vCPUs (Intel Xeon).", "r²SCAN relaxation, 5 runs (spin-polarised): from 8 s (4 atoms, 3,584 k-points, 5 steps) to 54 s (16 atoms, 180 k-points, 5 steps) on 16 vCPUs, summing to 1.8 min.", "r²SCAN single point with band energies (4 atoms, 4,608 k-points, bands at 325 k-points, spin-polarised): 14 s on 16 vCPUs (Intel Xeon).", "Together these used 91 vCPU-minutes."]}}